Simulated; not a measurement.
{"formula": "RbCeAuS3", "space_group": "Cmcm", "property": "effective masses", "method": {"name": "r²SCAN+rVV10 without spin–orbit coupling or phonons, as the bare bands' conductivity masses, averaged over each edge's carriers at 300 K", "program": "The DFT code and BoltzTraP2 26.3.1"}, "notes": ["A carrier's mass is the harmonic mean over directions.", "The distance to the next band is the least at one k-point, among the states within 0.1 eV of the edge.", "A density-of-states mass gives the effective density of states at 300 K, and can lie under the conductivity mass where a band isn't parabolic.", "Spin–orbit coupling on its heavy atoms can change the masses markedly.", "Values are capped at 50 mₑ. A heavier mass is only rough, and the interpolation's noise can make it far too light.", "Coordinates of k are in the reciprocal axes of the conventional cell.", "The remaining notes are on the crystal's structure and ground state.", "r²SCAN leaves the 4f electron of trivalent Ce at the Fermi level, which can make an insulator a metal. A partly filled 4f shell has several states in r²SCAN, and a calculation can end in one that is up to 0.1 eV per atom above the lowest.", "With spin–orbit coupling a gap in r²SCAN+rVV10 is usually too narrow, so it needn't be nearer the real one than the gap without."], "caution": "Some of these results are doubtful; see the notes after them.", "structure": {"cell": {"a": 4.107, "b": 14.385, "c": 10.437}, "sites": [["Rb", "4c", 0, 0.2591, 0.25], ["Ce", "4a", 0, 0, 0], ["Au", "4c", 0, 0.5515, 0.25], ["S", "4c", 0, 0.9398, 0.25], ["S", "8f", 0, 0.3749, 0.542]], "relaxed_in": "r²SCAN+rVV10", "starting_structure": "a calculated one from the Alexandria database"}, "values": {"electron_mass_mₑ": 39, "electron_masses_by_direction_mₑ": {"along a": 15, "along c": "over 50", "along b": "over 50"}, "electron_density_of_states_mass_mₑ": 33, "effective_density_of_conduction_states_at_300_K_per_cm3": 4.7e+21, "conduction_bottom_at": "zone-boundary point k = (0.5, 0.5, 0)", "distance_to_the_next_conduction_band_eV": 0.0, "hole_mass_mₑ": 1.6, "hole_masses_by_direction_mₑ": {"along a": 0.68, "along c": 2.6, "along b": 41}, "hole_density_of_states_mass_mₑ": 3.2, "effective_density_of_valence_states_at_300_K_per_cm3": 1.4e+20, "valence_top_at": "zone-boundary point k = (0, 1, 0)", "distance_to_the_next_valence_band_eV": 0.02}, "ground_state": {"method": "r²SCAN+rVV10", "program": "dft", "energy_above_hull_meV_per_atom": 5, "magnetic_order": "none"}, "notes_on_the_results": {"notes": ["Electrons, whose edge lies at the zone-boundary point k = (0.5, 0.5, 0): 15.4 mₑ along a, 83 along c and 1200 along b, with a harmonic mean of 38.5. Their density-of-states mass, with all bands and valleys, is 33.0 mₑ. At the edge's own wavevector, the next band lies 0.02 eV higher. Among the states within 0.1 eV of the edge, that vertical distance falls to zero.", "The gap of these bands, 0.94 eV, is well under HSE06's with spin–orbit coupling, 1.60, so their edges may be other states than the real ones, or have other shapes.", "The conduction band may be cerium's 4f, which r²SCAN misplaces.", "The remaining notes are on the crystal's structure and ground state.", "At its size, the gap in r²SCAN+rVV10 is typically 20 to 40% too narrow, by our tests, and can be under half the real one.", "Its Ce comes out tetravalent, with no moment, which is doubtful in a compound without N, O, F or Cl: in our tests Ce was trivalent in all 30 such compounds that had a gap and a measured structure, though most of their formulas ask for that. So the real crystal, if it exists, may have moments on Ce, and then a narrower gap or none, whatever the method's usual error."], "on_the_method": {"known_error": "We have no test on bands as narrow as its electrons', whose masses depend strongly on the functional, and whose real carriers often hop as small polarons."}}, "run_times": {"this_property": ["r²SCAN+rVV10 single point with band energies, 6 runs (12 atoms, 96 k-points): from 10 s (bands at 42 k-points) to 41 s (bands at 320 k-points) on 16 vCPUs (Intel Xeon), summing to 2.9 min.", "r²SCAN+rVV10 single point with band energies (12 atoms, 96 k-points, bands at 1 k-point): 12 s on 4 vCPUs (Intel Xeon).", "BoltzTraP2, band interpolation and Boltzmann transport (12 atoms, 18 bands, 580 irreducible k-points): 35 s on 4 vCPUs (AMD EPYC).", "Together these used 49 vCPU-minutes."]}}